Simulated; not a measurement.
{"formula": "HfCoRhCu", "space_group": "Pmmm", "property": "electric field gradients and quadrupole couplings", "method": {"name": "r²SCAN", "program": "dft", "known_error": "In our tests on 74 crystals, none a known magnet or with a U, 83 quadrupole couplings lay typically 10% from the measured ones, but small ones can be far off, and in four salts with nearly degenerate d orbitals Fe's Mössbauer splittings were mostly 1.6 to 3 times too large."}, "notes": ["The gradients are for atoms at rest. Vzz is the tensor's principal value of largest size. A coupling is the size of eQVzz/h, for the isotope's tabulated quadrupole moment Q (Stone, IAEA, INDC(NDS)-0833, 2021).", "Spin–orbit coupling is left out, which can move the gradients at and beside Hf. In our tests it moved some heavy elements' by next to nothing, and Bi's in Bi₂Se₃ by over half.", "The gradients are those of the magnetic state, whose order, uneven filling of the orbitals or slight distortion can give a site a gradient or an asymmetry that the structure's symmetry forbids. Where it makes a site's atoms differ, the largest is given. An NQR line leaves out the hyperfine field of that order, which would split it.", "The remaining notes are on the crystal's structure and ground state.", "r²SCAN puts the magnetic metals Cr, Fe and Co too low in energy beside many of their compounds, so one that has been made can seem unstable, most of all where that element is among its competing phases.", "r²SCAN can give a metal moments that are too large, or that the real one lacks, and can choose the wrong order."], "caution": "Some of these results are doubtful; see the notes after them.", "structure": {"cell": {"a": 3.635, "b": 3.903, "c": 3.904}, "sites": [["Hf", "1a", 0, 0, 0], ["Co", "1f", 0.5, 0.5, 0], ["Rh", "1d", 0.5, 0, 0.5], ["Cu", "1g", 0, 0.5, 0.5]], "relaxed_in": "r²SCAN", "starting_structure": "a calculated one from the Alexandria database"}, "values": {"sites": {"Hf": {"Vzz_1e21_V_per_m2": 3.74, "asymmetry": 0.16, "isotope": "177Hf", "quadrupole_coupling_size_MHz": 304, "highest_NQR_line_MHz": 65.1}, "Co": {"Vzz_1e21_V_per_m2": 4.49, "asymmetry": 0.07, "isotope": "59Co", "quadrupole_coupling_size_MHz": 45.6, "highest_NQR_line_MHz": 9.77}, "Rh": {"Vzz_1e21_V_per_m2": -8.22, "asymmetry": 0.36}, "Cu": {"Vzz_1e21_V_per_m2": 2.38, "asymmetry": 0.66, "Vzz_axis": "along c", "isotope": "63Cu", "quadrupole_coupling_size_MHz": 12.7, "highest_NQR_line_MHz": 6.78}}}, "ground_state": {"method": "r²SCAN", "program": "dft", "energy_above_hull_meV_per_atom": 86, "magnetic_order": "ferromagnetic"}, "notes_on_the_results": {"notes": ["By Löwdin's projections, Cu's d orbitals hold 9.65 electrons, and dxy + dx²−y² − (dxz + dyz)/2 − dz² is +0.03, with z along the axis of Vzz. These counts move charge from anions to cations, so they compare only between sites with like neighbours, and to about 0.03 electron. A positive imbalance makes Vzz more positive, but uneven p orbitals, which aren't counted, often outweigh it.", "At Hf, Co and Rh, a coarser mesh of k-points may change the gradient by up to a quarter, or by 0.04 × 10²¹ V/m² where it is small."]}, "run_times": {"this_property": ["r²SCAN single point with electric field gradients, 2 runs (4 atoms, spin-polarised): 1.8 min (6,750 k-points) and 3.2 min (17,600 k-points) on 16 vCPUs (AMD EPYC).", "r²SCAN single point (4 atoms, 3,744 k-points, spin-polarised): 59 s on 16 vCPUs (AMD EPYC).", "Together these used 95 vCPU-minutes."]}}